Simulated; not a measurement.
{"formula": "Ta6VW", "space_group": "I4/mmm", "property": "electric field gradients and quadrupole couplings", "method": {"name": "r²SCAN", "program": "dft", "known_error": "In our tests on 74 crystals, none a known magnet or with a U, 83 quadrupole couplings lay typically 10% from the measured ones, but small ones can be far off, and in four salts with nearly degenerate d orbitals Fe's Mössbauer splittings were mostly 1.6 to 3 times too large."}, "notes": ["The gradients are for atoms at rest. Vzz is the tensor's principal value of largest size. A coupling is the size of eQVzz/h, for the isotope's tabulated quadrupole moment Q (Stone, IAEA, INDC(NDS)-0833, 2021). A site's number counts its element's sites in the structure's order.", "Spin–orbit coupling is left out, which can move the gradients at and beside Ta and W. In our tests it moved some heavy elements' by next to nothing, and Bi's in Bi₂Se₃ by over half.", "We haven't compared a gradient at W with measurement, so the known error doesn't cover it.", "The remaining notes are on the crystal's structure and ground state.", "r²SCAN can give a metal moments that are too large, or that the real one lacks, and can choose the wrong order."], "caution": "Some of these results are doubtful; see the notes after them.", "values": {"sites": {"Ta1": {"Vzz_1e21_V_per_m2": null}, "Ta2": {"Vzz_1e21_V_per_m2": -7.2, "asymmetry": 0.53, "isotope": "181Ta", "quadrupole_coupling_size_MHz": 552, "highest_NQR_line_MHz": 115}, "V": {"Vzz_1e21_V_per_m2": 0.55, "asymmetry": 0.29, "Vzz_axis": "along c", "isotope": "51V", "quadrupole_coupling_size_MHz": 0.695, "highest_NQR_line_MHz": 0.148}, "W": {"Vzz_1e21_V_per_m2": -4.9, "asymmetry": 0.04}}}, "structure": {"cell": {"a": 4.587, "c": 13.167}, "sites": [["Ta", "4e", 0, 0, 0.2497], ["Ta", "8g", 0, 0.5, 0.1203], ["V", "2a", 0, 0, 0], ["W", "2b", 0, 0, 0.5]], "relaxed_in": "r²SCAN", "starting_structure": "a calculated one from the Alexandria database"}, "ground_state": {"method": "r²SCAN", "program": "dft", "energy_above_hull_meV_per_atom": 37, "magnetic_order": "antiferromagnetic"}, "notes_on_the_results": {"notes": ["In 10²¹ V/m², Vzz comes out as −0.96 (asymmetry 0.59) at Ta1. That isn't given as a value, since it changes much with the k-points.", "At V, a coarser mesh of k-points changes the gradient by 8%.", "By Löwdin's projections, V's d orbitals hold 3.85 electrons, and dxy + dx²−y² − (dxz + dyz)/2 − dz² is +0.04, with z along the axis of Vzz. These counts move charge from anions to cations, so they compare only between sites with like neighbours, and to about 0.03 electron. A positive imbalance makes Vzz more positive, but uneven p orbitals, which aren't counted, often outweigh it.", "At Ta2 and W, a coarser mesh of k-points may change the gradient by up to a quarter, or by 0.04 × 10²¹ V/m² where it is small.", "The gradients are those of the magnetic state, whose order, uneven filling of the orbitals or slight distortion can give a site a gradient or an asymmetry that the structure's symmetry forbids. Where it makes a site's atoms differ, the largest is given. Vzz runs from −7.20 to −6.19 at Ta2. An NQR line leaves out the hyperfine field of that order, which would split it."]}, "run_times": {"this_property": ["r²SCAN single point with electric field gradients, 2 runs (16 atoms, spin-polarised): 62 s (392 k-points) and 2.2 min (784 k-points) on 16 vCPUs (AMD EPYC).", "r²SCAN single point (16 atoms, 392 k-points, spin-polarised): 70 s on 16 vCPUs (AMD EPYC).", "Together these used 71 vCPU-minutes."]}}